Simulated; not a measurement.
{"formula": "Ba2NH", "space_group": "R-3m", "property": "self-trapping of a carrier as a small polaron", "of": {"carrier": "hole"}, "method": {"name": "r²SCAN supercell at one k-point, searched from several distortions in PBEsol, with the carrier's self-interaction avoided by taking its energy from an orbital of the distorted, neutral cell and its forces from a run with a twentieth of it, and corrected for the cell's size", "program": "VASP 6.6.1, with our DFT code for the permittivities, and pydefect 0.10.1 for the correction", "known_error": "In 34 cases in oxides and halides, of which only three were free holes, it agreed with measurement on whether a carrier traps itself."}, "notes": ["The remaining notes are on the crystal's structure and ground state.", "A real form can lie above another if it is made at high pressure or temperature. DFT can also misrank two forms, as r²SCAN puts rutile above anatase, and hcp Co above bcc.", "The gap in r²SCAN is typically 20 to 30% too narrow, by our tests."], "caution": "Some of these results are doubtful; see the notes after them.", "structure": {"cell": {"a": 4.008, "c": 20.714}, "sites": [["Ba", "6c", 0, 0, 0.2609], ["N", "3a", 0, 0, 0], ["H", "3b", 0, 0, 0.5]], "relaxed_in": "r²SCAN", "starting_structure": "a measured one from the Crystallography Open Database"}, "values": {"trapping_energy_eV": null}, "ground_state": {"method": "r²SCAN", "program": "our DFT code", "energy_above_hull_meV_per_atom": 13, "magnetic_order": "none"}, "notes_on_the_results": {"notes": ["The supercell has 48 atoms, and its images lie 10.8 Å apart. In that cell, at one mean-value k-point, away from Γ, VASP relaxed five starting distortions with PBEsol. In r²SCAN, at that k-point, the undistorted cell's highest filled orbital is 69% on N and 26% on Ba, counting only what lies within spheres about the atoms. The hole's level is the energy of the highest filled orbital of the distorted, neutral cell.", "Self-trapping energy: not settled, since from one starting structure its level reached the other band edge, which a semilocal gap puts too near, and the method can't follow it there.", "No starting structure that finished left the hole localised.", "The remaining notes are on the crystal's structure and ground state.", "The crystal lies 13 meV per atom above another structure of this formula, one from OQMD in space group P-3m1."]}, "run_times": {"this_property": ["Our DFT code, r²SCAN single point, 2 runs (4 atoms): 6 s (108 k-points) and 7 s (400 k-points) on 4 vCPUs (AMD EPYC).", "Our DFT code, r²SCAN DFPT Γ-point phonons, permittivity and Born charges with their ground state (4 atoms, 196 k-points, further k-points of its own for the field's response): 27 s on 4 vCPUs (AMD EPYC).", "Our DFT code, r²SCAN DFPT Γ-point phonons with their ground state (4 atoms, 784 k-points): 12 s on 16 vCPUs (AMD EPYC).", "pydefect, finite-size charge corrections: 3 s on 4 vCPUs (AMD EPYC)."]}}